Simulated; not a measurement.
{"fragment": "CH2C(O)CHCO", "formula": "C4H3O2", "face": "Rh(111)", "about": "Part of a network of reactions for the thermal atomic layer deposition of Rh on itself. The slab was cut from the crystal at rev-vdW-DF2's lattice (a = 3.811 Å), and is 6.6 Å thick, with its lowest 50% of atoms held. In rev-vdW-DF2's tests of this slab with Cl, CO and an adatom, a finer k-mesh than the energies' moved an energy of adsorption by up to 0.01 eV (0.6%), a wider cell (where the site was the same) by 0.04 eV (2.1%), and more held layers by 0.06 eV (3.0%), where the percentages are of those energies' mean size. The clean slab has no moment in rev-vdW-DF2, but r²SCAN+rVV10 has a magnetic state that is 3 meV an atom lower, which isn't used.", "method": "Plane-wave PAW DFT. rev-vdW-DF2 made the structures and vibrations, from starts that learned potentials proposed, and r²SCAN+rVV10, optB88-vdW and RPBE are single points on those structures. optB88-vdW is close kin to rev-vdW-DF2, so their agreement shows little, and RPBE has no dispersion, so it binds large fragments too weakly. A star marks what is adsorbed. Each fragment is alone in its cell on a clean face, where a film that grows is crowded and rough. Energies are electronic, with no zero-point energy unless they say so. The slab is Rh64, with its lowest 32 atoms held, in a cell of 1.01 nm² by 22.5 Å, with a dipole correction. Its k-mesh is 2×2 shifted for structures and 3×3 shifted for energies, which are extrapolated from a Gaussian smearing of 0.2 eV. Each energy had a search for lower electronic states. rev-vdW-DF2's also tested for a magnet, and the other methods have spin only where it found one. Free molecules and solids were relaxed in rev-vdW-DF2 too, in cells and meshes of their own, and each method has one cutoff for them and the slab. Atoms count as bonded within 1.22 times the sum of their covalent radii plus 0.1 Å, and hollows of different stacking aren't told apart. Wavenumbers are with the slab held still, so by the reduced mass the stretch of a bond to one of its atoms is too low, by up to about half where that atom is much the lighter.", "search": "The learned potential PET-MAD relaxed 64 starts, which were made by docking it at random sites. It then tried 32 changes to the lowest. Another learned potential relaxed 96 more starts. DFT relaxed 5 of the proposed structures.", "known_errors": ["Against 9 binding energies of H, O and small molecules on Ru, Rh and Ir, derived from measurements, the mean absolute error was 0.33 eV (29% of the mean size) in rev-vdW-DF2, 0.49 (43%) in r²SCAN+rVV10, 0.33 (29%) in optB88-vdW and 0.29 (25%) in RPBE. In rev-vdW-DF2, all of them were too strong. RPBE's error is mostly that of NH₃ and two alkanes, which it binds too weakly or not at all. In rev-vdW-DF2, 7 differences between them of over 0.2 eV (0.61 on average) were 25% off, and 100% had the right sign. So rev-vdW-DF2 missed our pass mark (0.2 eV and 25%, with differences under 50% off and 85% right in sign). Trends between faces are barely tested. No measured case had a halogen, a precursor or a large ligand, or was on Mo or a compound.", "A random 75 early fragments were searched again, about three times as hard and from another seed. In rev-vdW-DF2 that found a state over 0.1 eV lower (3% of a mean formation energy) in 6 of them, by at most 0.8 eV. The larger ones among them had had about 50 to 65 starts on PET-MAD, where later ones have 112."], "first_starts_that_became_something_else_on_PET-MAD": {"CH2CCHCO* + O*": 1}, "formation_energy_eV": {"reaction": "4 CH4(g) + 2 H2O(g) → CH2C(O)CHCO* + 8.5 H2(g)", "rev-vdW-DF2": 4.26, "r²SCAN+rVV10": 4.57, "optB88-vdW": 4.22, "RPBE": 6.41, "range": "2.19 eV, 45% of their mean size (0.35 eV without RPBE)", "signs": "agree"}, "in_rev-vdW-DF2": {"bonded": "C to 1 Rh (×3); O to 1 Rh (×2); C to 3 Rh", "bonds_to_the_slab_Å": {"C1–Rh(s)": [2.16], "C4–Rh(s)": [2.29], "O5–Rh(s)": [2.06], "C6–Rh(s)": [2.14], "C8–Rh(s)": [2.04, 2.24, 2.49], "O9–Rh(s)": [2.1]}, "own_bonds_Å": {"C1–H2": 1.09, "C1–H3": 1.09, "C1–C4": 1.43, "C4–O5": 1.33, "C4–C6": 1.48, "C6–H7": 1.1, "C6–C8": 1.44, "C8–O9": 1.29}, "bader_charge_e": -0.81, "bader_charges_e": {"C1": -0.1, "H2": 0.06, "H3": 0.06, "C4": 0.62, "O5": -1.0, "C6": -0.08, "H7": 0.08, "C8": 0.56, "O9": -0.99}, "work_function_eV": {"clean": 5.43, "with_it": 5.25}, "d_band_centre_of_the_bonded_atoms_when_clean_eV": -1.77, "largest_move_of_a_slab_atom_Å": 0.12, "wavenumbers_cm-1": "96 138 174 228 319 333 367 393 425 453 510 578 606 739 803 879 906 959 1080 1182 1275 1279 1350 1416 3012 3020 3102", "poses_and_their_eV_above_it_on_the_structures_mesh": [["C to 1 Rh (×3); O to 1 Rh (×2); C to 3 Rh", 0.0], ["C to 1 Rh (×2); O to 1 Rh (×2); C to 3 Rh", 0.05], ["C to 1 Rh (×4); O to 1 Rh", 0.17], ["C to 1 Rh (×4); O to 1 Rh", 0.21], ["C to 1 Rh (×4); O to 2 Rh", 0.34]], "structure_Å": "C1 0.00 0.00 2.23; H2 -0.89 0.50 2.61; H3 0.12 -1.05 2.53; C4 1.20 0.77 2.08; O5 2.39 0.18 2.07; C6 1.21 2.24 2.10; H7 1.97 2.70 2.76; C8 0.14 3.10 1.65; O9 0.05 4.32 2.04; Rh(s) 0.18 0.24 0.10; Rh(s) 2.94 0.27 0.09; Rh(s) 1.62 2.64 0.04; Rh(s) -1.13 2.62 0.12; Rh(s) 0.21 5.00 0.06"}, "run_times": ["a search for a fragment's poses with the learned potential PET-MAD (73 atoms): 201 s on 16 vCPUs (AMD EPYC).", "relaxations with a learned potential, and not DFT (73 atoms): 12 s on one shared H100.", "rev-vdW-DF2 relaxation of a slab, 6 runs (64 to 73 atoms): 27 to 92 s each on 16 vCPUs (AMD EPYC).", "rev-vdW-DF2 single point on a slab, with a search for lower electronic states, 4 runs (64 to 73 atoms): 21 to 278 s each on 16 vCPUs (AMD EPYC).", "r²SCAN+rVV10 single point on a slab, with a search for lower electronic states, 2 runs (64 to 73 atoms): 103 to 151 s each on 16 vCPUs (AMD EPYC).", "optB88-vdW single point on a slab, with a search for lower electronic states, 2 runs (64 to 73 atoms): 43 to 44 s each on 16 vCPUs (AMD EPYC).", "RPBE single point on a slab, with a search for lower electronic states, 2 runs (64 to 73 atoms): 26 to 47 s each on 16 vCPUs (AMD EPYC).", "rev-vdW-DF2 force constants of an adsorbate by finite differences in the DFT code, 2 runs (73 atoms): 297 to 298 s each on 16 vCPUs (AMD EPYC)."]}